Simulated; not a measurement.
{"formula": "GaP", "space_group": "F-43m", "property": "relaxed structure and ground state", "method": {"name": "optB86b-vdW", "program": "VASP 6.6.1", "in_general": "The crystal is relaxed with density functional theory in VASP, a plane-wave PAW code, using optB86b-vdW, a nonlocal van der Waals functional, with spin. DFT starts from a learned potential's guess (PET-MAD or PET-OMat) where that lies near the starting structure, and from the starting structure too where the guess goes far. A few collinear magnetic orders are tried wherever a moment survives, and the relaxation keeps the starting symmetry unless such an order lowers it. All this is at 0 K, for perfectly ordered crystals, without zero-point energy, spin–orbit coupling or a Hubbard U. VASP gives the energies, forces and stresses, and our own optimiser moves the atoms and the cell, with the stress corrected for the finite cutoff."}, "structure": {"cell": {"a": 5.478}, "sites": [["Ga", "4a", 0, 0, 0], ["P", "4c", 0.25, 0.25, 0.25]], "relaxed_in": "optB86b-vdW", "starting_structure": "a measured one from the Crystallography Open Database", "before_relaxation": {"space_group": "F-43m", "cell": {"a": 5.45}, "sites": [["Ga", "4a", 0, 0, 0], ["P", "4c", 0.25, 0.25, 0.25]]}}, "values": {"volume_Å3_per_atom": 20.55, "density_g_per_cm3": 4.07, "formation_energy_eV_per_atom": -0.412, "band_gap_eV": 1.58, "least_direct_gap_eV": 1.64, "magnetic_order": "none"}, "measured": ["Measured at an unlisted temperature: a = 5.450 Å (Wyckoff, Crystal Structures, volume 1, 1963; COD 9008846). The relaxed volume is 1.6% larger."], "notes_on_the_results": {"notes": ["Relaxed GaP: space group F-43m, 2 atoms in the primitive cell, 20.55 Å³ per atom, 4.07 g/cm³", "Neighbours: Ga has 4 P at 2.37 Å [GaP₄ tetrahedron]. P has 4 Ga at 2.37 Å. The shortest Ga–Ga distance is 3.87 Å.", "Formation energy: −0.412 eV per atom, from α-Ga (space group Cmce) and black P (space group Cmce; measured enthalpies start from red P or else from white P, which lies higher).", "Magnetism: no moments survive from a start with parallel spins.", "Band gap (optB86b-vdW): 1.58 eV, indirect, from Γ to L. The least direct gap is 1.64 eV, at Γ."]}, "run_times": {"this_calculation": ["VASP, optB86b-vdW single point, 2 runs (2 atoms): 8 s (8×8×8 k-mesh) and 9 s (5×5×5 k-mesh, spin-polarised, light settings) on 16 vCPUs.", "The learned potential PET-OMat, finite-difference Hessian to precondition DFT's relaxation (2 atoms): 9 s on 4 vCPUs (AMD EPYC).", "VASP, optB86b-vdW relaxation (2 atoms, 5×5×5 k-mesh, 3 steps): 18 s on 16 vCPUs (AMD EPYC).", "VASP, optB86b-vdW single point with band energies (2 atoms, 6×6×6 k-mesh, bands at 99 k-points): 23 s on 16 vCPUs (AMD EPYC).", "Together these used 16 vCPU-minutes."]}}